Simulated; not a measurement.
{"formula": "TlAgTcBr6", "space_group": "P312", "property": "refractive index and optical absorption", "method": {"name": "r²SCAN+rVV10 by independent particles, moved to HSE06's gap, without excitons, local fields, phonons or spin–orbit coupling", "program": "dft", "known_error": "We have no test on magnets, and in our tests on 54 other crystals with direct gaps over 1.2 eV, it missed the refractive index measured below the gap by 3% on average."}, "notes": ["Spin–orbit coupling, which is left out, may change the gap and this spectrum.", "The onsets share the error of HSE06's gap. In our one test on a magnet of a 4d or 5d metal HSE06's gap was about 2 eV wider than the measured one, and in 44 magnetic insulators of 3d metals it missed by 0.7 eV on average.", "The remaining notes are on the crystal's structure and ground state.", "Without a U, the gap in r²SCAN+rVV10 of a compound with moments on an open d shell can be several times too narrow.", "r²SCAN+rVV10 can choose the wrong magnetic order, or give one to a crystal that really has none."], "caution": "Some of these results are doubtful; see the notes after them.", "structure": {"cell": {"a": 7.058, "c": 6.655}, "sites": [["Tl", "1a", 0, 0, 0], ["Ag", "1d", "1/3", "2/3", 0.5], ["Tc", "1f", "2/3", "1/3", 0.5], ["Br", "6l", 0.387, 0.0338, 0.7211]], "relaxed_in": "r²SCAN+rVV10", "starting_structure": "a calculated one from the Alexandria database"}, "values": {"refractive_index_at_long_wavelengths": 2.29, "electronic_permittivity": 5.26, "refractive_index_at_589_nm": 2.65, "refractive_index_at_589_nm_by_polarisation": {"across c": 2.68, "along c": 2.58}, "birefringence_at_long_wavelengths": 0.035, "birefringence_at_589_nm": 0.148, "abbe_number": null, "onset_of_direct_absorption_at_1_per_μm_eV": 1.87, "onset_above_band_gap_eV": 0.1, "onset_of_direct_absorption_at_10_per_μm_eV": 2.03, "direct_absorption_at_589_nm_per_μm": 12, "efficiency_of_an_ideal_solar_cell_0.5_μm_thick_by_direct_absorption_percent": 23.9}, "ground_state": {"method": "r²SCAN+rVV10", "program": "dft", "energy_above_hull_meV_per_atom": 64, "magnetic_order": "antiferromagnetic"}, "notes_on_the_results": {"notes": ["Every transition is moved up by 0.77 eV, which makes the least direct gap 1.84 eV, as in HSE06. The band gap in HSE06 is 1.76 eV, and without phonons nothing is absorbed between the two.", "The transition across r²SCAN+rVV10's least direct gap is weak: its Kane energy 2|p|²/m is 0.07 eV, as a mean over polarisations (0.10 across c and 0.02 along c). No transition at that point up to 3.0 eV higher has a mean Kane energy of 1 eV.", "The polarisations' onsets lie close together: their spread, from where one reaches 1 per μm to where all do, is 0.06 eV.", "Up to 9 eV, the mean ε₂, smoothed by 0.1 eV, has 5 peaks, of which the lowest in energy and the most prominent are 2.8 at 2.2 eV, 3.9 at 3.4 eV, 4.3 at 5.5 eV and 4.8 at 6.1 eV.", "Light of 589 nm lies above the direct gap, so the index there is the real part of a complex one, which we haven't tested and which can change fast with the wavelength. The mean index doesn't rise from 656 nm to 486, where it is 2.79 and 2.56, so it has no Abbe number.", "Sunlight (AM1.5G) offers 20.7 mA/cm² above the band gap of 1.76 eV, of which a film 500 nm thick on a mirror, with no reflection at its front, absorbs 17.8 by direct transitions. With only the radiative loss of a perfect absorber with that gap, a film's efficiency would be 23.9%.", "In a magnet one shift for all transitions is crude, and those within an ion's own shell, which colour many such crystals, are missing. Its magnetic order, with its orbitals, has less symmetry than the given structure, and so adds to any difference between polarisations. Domains, or warmth, would average that part out. With Tl, spin–orbit coupling could lower the edge by anything from almost nothing to about 1.2 eV, and no value from this spectrum is corrected for that. If p, d or f levels of Tl form a band edge, spin–orbit coupling mixes them, which can brighten a weak or forbidden transition, though not one that parity forbids.", "The order of its spins splits polarisations that the given structure makes alike, so the spread of the onsets is unsure, and the birefringence may owe something to that order.", "The remaining notes are on the crystal's structure and ground state.", "In its magnetic order, a distortion strains the crystal by up to 0.9% and shifts atoms by up to 0.03 Å, which is averaged out in the structure that is given."]}, "run_times": {"this_property": ["HSE06 single point with band energies (18 atoms, 18 k-points, bands at 6 k-points, spin-polarised): 94 s on 32 vCPUs (Intel Xeon).", "r²SCAN+rVV10 single point with independent-particle optics (18 atoms, 96 k-points, 199 bands, k·p interpolation between the k-points, spin-polarised): 2.3 min on 16 vCPUs (Intel Xeon).", "r²SCAN+rVV10 single point with independent-particle optics (18 atoms, 96 k-points, 1 k-point for the optics, 40 empty bands, spin-polarised): 82 s on 16 vCPUs (Intel Xeon).", "Together these used 1.8 vCPU-hours."]}}